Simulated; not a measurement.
{"material": "amorphous SiO₂/largely crystalline HfO₂ with an oxide layer of 75% Pa and 25% Ga", "family": "dipole layers between amorphous silica and largely crystalline hafnia", "design": {"dopant": "Pa", "codopant": "Ga", "share": 25}, "added_cations_1e14_per_cm2": {"Ga": 1.81, "Pa": 5.44}, "method": "Learned potentials made this structure. NEP89 quenched the two films, and PET-MAD relaxed them, and then, with every mass set to 25 u, melted the middle of the stack at 5000 K, held it at 3200 K for 4.5 ps, cooled it to 1400 K in 9 ps and then to 100 K, and relaxed it. r²SCAN at 500 eV (PAW, Γ point, dipole correction) then relaxed it for up to 12 steps, towards 0.12 eV/Å. Atoms tagged 0 stayed where the potentials put them, and those tagged 2 moved as one body. The undoped stacks' and crystalline oxides' values were calculated beforehand in the DFT code, with the same PAW files. A threshold shift is the vacuum step of a blank, which is the same stack with a layer of HfO₂, less this stack's.", "check_against_measurements": "This method missed its check: for six elements, differences between mean shifts were 0.32 V off, where 0.25 was allowed and predicting no change gives 0.44. That supports a large change's direction, and not its size. The other quantities are unchecked. No measured shift was compared for Ga. No measured shift was compared for Pa.", "limits": "There is no silicon channel, gate metal or fixed charge, and the layer was put at the interface by hand. The potentials have no explicit long-range electrostatics. PET-MAD's energies favour large dipoles more than r²SCAN's do, so it probably exaggerates differences between layers. The slab's free faces can set its gap. The melt's height is fixed by an assumed volume for each oxide, which the added thickness mostly repeats.", "note": "This is one small glass. Its step scatters from glass to glass by 0.6 to 1.2 V, depending on the layer, so only the mean of many is a prediction. A state's shares are as the DFT code divides it among the atoms, and another division would give other shares.", "zero_of_the_shifts": "The blank only adds HfO₂ to HfO₂, which should shift nothing, yet its vacuum step lies 0.26 ± 0.05 V from that of the stack with no layer, for an unknown cause. So the zero of these shifts is unsure by about that much, and those from the blank were mostly more negative than the measured ones. This layer's mean shift is negative from the blank and positive from the stack with no layer, so the calculation doesn't show which way it moves a threshold.", "threshold_shift_of_all_cells_V": {"mean": -0.136, "standard_error": 0.065, "cells": 128, "mean_from_the_stack_with_no_layer": 0.129}, "r2SCAN": {"vacuum_step_hafnia_less_silica_eV": -0.944, "slab_gap_eV": 2.917, "highest_filled_state_shares": {"O": 0.95, "Si": 0.0, "Hf": 0.05, "Pa": 0.0, "Ga": 0.0}, "lowest_empty_state_shares": {"O": 0.11, "Si": 0.0, "Hf": 0.0, "Pa": 0.88, "Ga": 0.0}, "threshold_shift_V": -0.746, "largest_force_left_eV_per_angstrom": 0.452, "dopants": {"Ga": {"effective_coordination_number": 3.93, "oxygen_bond_angstrom": 1.834, "share_of_its_oxygens_on_Si": 0.5, "share_of_its_oxygens_on_Hf": 0.0}, "Pa": {"effective_coordination_number": 5.11, "oxygen_bond_angstrom": 2.173, "share_of_its_oxygens_on_Si": 0.27, "share_of_its_oxygens_on_Hf": 0.46}}, "Si_O_Si_bridges": 43, "oxygens_on_one_Si": 10, "O_O_bonds": 0}, "structure_from_the_learned_potentials": {"cell_angstrom": [10.5, 10.5, 29.0], "elements": "O O O O O O O O O Si O O Si Si O Si Si Si O O O O O O O Si O O O O O Si O O O O O O O O O O Si Si Si O Si O O O Si O O O Si Si O O Si Si Si O Si O Si Si O O Si O Si Si O Hf O O O O O O O Hf Hf O O O Hf Hf O Hf O O O Hf Hf O Hf O O O Hf O O O O O O Hf O O O O Hf O O Hf O Hf Hf O O O O Hf O Hf O O O O O Hf O Hf Hf O Hf Hf O Hf O Hf O O O O Pa O O Ga O O O O O O Pa Pa Ga O O Pa O O O Pa O Pa O O", "tags": "10010001001010111010110111011000110111100011001000000010111011111011000022212112122111212112221111111212121121222111112212211211122222122122212211111111111111111111111111", "positions_angstrom": [[1.689, 1.571, 12.57], [7.977, 2.748, 6.664], [0.426, 9.484, 7.246], [1.208, 8.226, 14.099], [2.584, 2.646, 5.536], [4.185, 0.449, 5.997], [9.515, 9.741, 5.059], [1.386, 5.642, 9.514], [2.039, 4.202, 7.563], [7.746, 1.691, 7.859], [10.184, 9.622, 12.446], [6.371, 1.012, 7.402], [3.097, 1.366, 9.074], [0.568, 9.525, 5.62], [6.248, 4.598, 14.104], [5.323, 5.072, 9.486], [1.374, 5.527, 11.12], [9.56, 9.828, 8.034], [5.7, 9.475, 10.484], [1.297, 8.131, 5.122], [8.576, 6.003, 9.945], [3.321, 10.366, 9.615], [8.597, 4.931, 5.422], [8.491, 7.918, 11.582], [7.272, 2.214, 9.333], [2.286, 2.78, 11.747], [0.085, 3.268, 6.034], [8.205, 5.344, 12.436], [5.471, 6.242, 10.595], [8.351, 9.051, 7.278], [9.152, 0.88, 7.864], [5.559, 10.349, 6.655], [3.587, 3.392, 12.584], [0.074, 6.309, 11.691], [2.138, 6.81, 7.298], [2.45, 2.342, 10.183], [9.643, 9.462, 9.654], [5.734, 1.43, 11.3], [0.53, 0.272, 14.738], [9.245, 4.48, 8.006], [2.243, 1.184, 7.689], [7.773, 6.522, 7.373], [8.953, 6.383, 11.458], [4.115, 6.996, 11.114], [9.147, 3.828, 6.498], [1.614, 5.299, 5.24], [5.751, 2.309, 9.945], [8.038, 7.598, 5.037], [1.598, 0.23, 5.287], [6.657, 4.666, 8.633], [1.607, 3.85, 6.044], [4.051, 5.562, 8.556], [10.165, 6.702, 6.402], [6.602, 9.758, 5.516], [6.325, 10.458, 11.627], [1.216, 6.734, 5.963], [9.545, 5.904, 20.069], [4.321, 7.629, 12.544], [4.508, 9.29, 9.391], [2.69, 1.112, 6.119], [7.854, 4.792, 13.936], [2.876, 6.003, 11.455], [9.125, 9.382, 11.242], [3.735, 7.941, 9.847], [0.041, 9.383, 14.05], [8.066, 5.465, 8.554], [5.193, 3.751, 10.398], [7.923, 10.455, 11.402], [8.619, 6.443, 6.001], [5.19, 9.317, 7.887], [2.451, 5.576, 8.311], [8.099, 9.102, 5.666], [5.612, 4.03, 22.146], [4.143, 7.53, 23.533], [2.847, 2.284, 23.908], [7.2, 7.683, 18.49], [5.289, 9.28, 23.959], [7.435, 3.406, 18.075], [2.104, 5.554, 14.118], [8.142, 4.032, 21.956], [4.482, 0.417, 18.031], [6.729, 5.78, 22.437], [1.478, 2.283, 22.433], [6.85, 5.903, 16.763], [6.971, 5.595, 20.136], [9.837, 4.136, 18.378], [1.479, 9.282, 22.431], [0.553, 5.759, 18.606], [0.04, 2.28, 23.96], [3.079, 0.534, 19.785], [6.978, 2.33, 20.305], [2.848, 9.285, 23.906], [2.846, 5.786, 23.907], [4.142, 0.53, 23.536], [8.412, 4.045, 19.837], [1.86, 4.031, 18.342], [3.216, 4.055, 19.828], [4.649, 7.576, 18.278], [5.813, 2.213, 16.403], [4.282, 5.809, 20.092], [5.825, 9.298, 18.697], [2.892, 7.532, 21.949], [6.828, 7.468, 14.363], [5.287, 5.78, 23.959], [1.691, 9.091, 16.578], [8.097, 5.783, 23.912], [9.6, 2.315, 20.145], [5.704, 2.266, 18.527], [0.362, 4.033, 22.147], [9.618, 9.48, 19.718], [0.363, 7.532, 22.146], [0.041, 9.282, 23.959], [9.393, 7.532, 23.539], [1.759, 2.297, 20.302], [9.451, 1.119, 17.922], [5.78, 5.886, 18.493], [8.89, 5.739, 14.883], [0.764, 9.146, 18.386], [4.141, 4.029, 23.537], [8.143, 0.532, 21.954], [10.446, 2.938, 16.256], [8.099, 2.284, 23.914], [8.144, 7.531, 21.954], [0.496, 2.401, 18.608], [1.752, 5.754, 20.31], [6.73, 2.282, 22.439], [4.3, 9.344, 20.09], [4.233, 2.212, 19.958], [1.942, 7.388, 18.357], [2.892, 0.532, 21.95], [5.614, 0.532, 22.147], [9.395, 0.53, 23.537], [0.364, 0.532, 22.143], [1.478, 5.783, 22.433], [3.258, 7.524, 19.88], [5.289, 2.281, 23.963], [6.73, 9.281, 22.436], [8.413, 0.664, 19.807], [5.616, 7.531, 22.146], [9.392, 4.031, 23.54], [8.098, 9.284, 23.912], [8.604, 7.694, 19.859], [2.89, 4.032, 21.952], [0.04, 5.782, 23.961], [1.576, 0.594, 18.393], [4.034, 5.772, 15.792], [7.981, 7.483, 16.054], [7.089, 9.355, 20.347], [3.728, 1.091, 14.742], [1.943, 1.309, 14.339], [6.36, 9.198, 16.612], [1.773, 9.215, 20.203], [4.612, 1.901, 8.842], [4.207, 8.767, 15.062], [9.859, 7.546, 18.074], [2.192, 3.131, 14.971], [5.283, 0.212, 15.646], [2.447, 7.467, 15.635], [5.436, 8.334, 13.696], [1.207, 4.027, 11.735], [9.327, 8.79, 15.006], [8.255, 2.191, 16.326], [4.77, 4.102, 18.328], [6.984, 0.567, 18.388], [5.905, 10.053, 13.143], [4.052, 4.337, 14.39], [0.845, 5.865, 16.423], [0.437, 4.428, 14.901], [8.634, 3.395, 14.326], [7.598, 0.702, 15.275]]}, "structure_after_r2SCAN": {"cell_angstrom": [10.5, 10.5, 29.0], "elements": "O O O O O O O O O Si O O Si Si O Si Si Si O O O O O O O Si O O O O O Si O O O O O O O O O O Si Si Si O Si O O O Si O O O Si Si O O Si Si Si O Si O Si Si O O Si O Si Si O Hf O O O O O O O Hf Hf O O O Hf Hf O Hf O O O Hf Hf O Hf O O O Hf O O O O O O Hf O O O O Hf O O Hf O Hf Hf O O O O Hf O Hf O O O O O Hf O Hf Hf O Hf Hf O Hf O Hf O O O O Pa O O Ga O O O O O O Pa Pa Ga O O Pa O O O Pa O Pa O O", "tags": "10010001001010111010110111011000110111100011001000000010111011111011000022212112122111212112221111111212121121222111112212211211122222122122212211111111111111111111111111", "positions_angstrom": [[2.028, 1.551, 12.57], [7.977, 2.748, 6.664], [0.426, 9.484, 7.246], [1.538, 8.907, 13.816], [2.584, 2.646, 5.536], [4.185, 0.449, 5.997], [9.515, 9.741, 5.059], [1.425, 5.652, 9.536], [2.039, 4.202, 7.563], [7.746, 1.691, 7.859], [10.23, 9.954, 12.278], [6.371, 1.012, 7.402], [3.115, 1.402, 9.047], [0.568, 9.525, 5.62], [6.261, 4.85, 13.979], [5.329, 5.097, 9.463], [1.4, 5.526, 11.133], [9.56, 9.828, 8.034], [5.715, 9.44, 10.472], [1.297, 8.131, 5.122], [8.599, 6.105, 9.896], [3.368, 10.414, 9.614], [8.597, 4.931, 5.422], [8.614, 8.007, 11.61], [7.275, 2.242, 9.318], [2.415, 2.812, 11.716], [0.085, 3.268, 6.034], [8.222, 5.393, 12.333], [5.495, 6.268, 10.57], [8.351, 9.051, 7.278], [9.152, 0.88, 7.864], [5.559, 10.349, 6.655], [3.727, 3.53, 12.434], [0.108, 6.318, 11.674], [2.138, 6.81, 7.298], [2.471, 2.393, 10.142], [9.644, 9.485, 9.631], [5.666, 1.444, 11.2], [0.354, 0.814, 14.554], [9.245, 4.48, 8.006], [2.243, 1.184, 7.689], [7.773, 6.522, 7.373], [8.993, 6.46, 11.412], [4.165, 7.019, 11.137], [9.147, 3.828, 6.498], [1.614, 5.299, 5.24], [5.739, 2.349, 9.873], [8.038, 7.598, 5.037], [1.598, 0.23, 5.287], [6.657, 4.666, 8.633], [1.607, 3.85, 6.044], [4.051, 5.562, 8.556], [10.165, 6.702, 6.402], [6.602, 9.758, 5.516], [6.291, 10.503, 11.564], [1.216, 6.734, 5.963], [9.958, 6.307, 19.885], [4.46, 7.396, 12.669], [4.514, 9.306, 9.389], [2.69, 1.112, 6.119], [7.873, 4.982, 13.88], [2.926, 6.004, 11.479], [9.134, 9.493, 11.199], [3.72, 7.985, 9.926], [0.174, 9.822, 13.856], [8.066, 5.465, 8.554], [5.186, 3.778, 10.358], [7.882, 10.507, 11.36], [8.619, 6.443, 6.001], [5.19, 9.317, 7.887], [2.451, 5.576, 8.311], [8.099, 9.102, 5.666], [6.055, 4.478, 21.888], [4.586, 7.978, 23.275], [3.29, 2.731, 23.65], [7.606, 8.091, 18.181], [5.732, 9.728, 23.701], [8.065, 3.572, 17.739], [1.957, 6.034, 13.964], [8.585, 4.479, 21.698], [4.992, 0.847, 17.807], [7.172, 6.228, 22.179], [1.921, 2.731, 22.175], [7.046, 6.276, 16.517], [7.434, 6.031, 19.865], [10.345, 4.58, 18.22], [1.922, 9.73, 22.173], [0.93, 6.264, 18.425], [0.483, 2.728, 23.702], [3.561, 0.971, 19.558], [7.424, 2.739, 20.025], [3.291, 9.733, 23.648], [3.289, 6.234, 23.649], [4.585, 0.978, 23.278], [8.867, 4.42, 19.569], [2.336, 4.471, 18.074], [3.669, 4.465, 19.565], [5.045, 8.02, 18.077], [6.294, 2.476, 16.168], [4.674, 6.25, 19.829], [6.225, 9.706, 18.439], [3.335, 7.98, 21.691], [6.976, 7.789, 14.185], [5.73, 6.227, 23.701], [1.512, 9.585, 16.301], [8.54, 6.231, 23.654], [10.039, 2.698, 19.849], [6.188, 2.665, 18.265], [0.805, 4.48, 21.889], [10.019, 9.838, 19.757], [0.806, 7.98, 21.888], [0.484, 9.73, 23.701], [9.836, 7.979, 23.281], [2.209, 2.761, 20.042], [10.142, 1.093, 17.824], [6.15, 6.343, 18.329], [8.956, 6.005, 14.69], [0.982, 9.816, 18.231], [4.584, 4.477, 23.279], [8.586, 0.98, 21.696], [10.655, 3.192, 16.167], [8.542, 2.732, 23.656], [8.587, 7.978, 21.696], [0.972, 2.819, 18.364], [2.186, 6.27, 20.04], [7.173, 2.73, 22.181], [4.718, 9.777, 19.844], [4.706, 2.64, 19.707], [2.361, 7.879, 17.957], [3.335, 0.98, 21.692], [6.057, 0.98, 21.889], [9.838, 0.978, 23.279], [0.807, 0.98, 21.885], [1.921, 6.231, 22.175], [3.604, 7.982, 19.582], [5.732, 2.729, 23.705], [7.173, 9.729, 22.178], [8.865, 1.024, 19.589], [6.059, 7.979, 21.888], [9.835, 4.479, 23.282], [8.541, 9.732, 23.654], [8.982, 8.069, 19.632], [3.333, 4.48, 21.694], [0.483, 6.23, 23.703], [2.178, 1.082, 18.106], [4.081, 6.289, 15.364], [8.144, 7.853, 15.85], [7.48, 9.78, 20.07], [3.632, 1.351, 15.078], [1.974, 1.688, 14.392], [6.554, 9.529, 16.346], [2.186, 9.686, 19.937], [4.604, 1.971, 8.757], [4.246, 9.105, 15.037], [10.26, 8.034, 17.99], [2.217, 3.601, 14.654], [5.488, 0.623, 15.431], [2.419, 7.978, 15.526], [5.406, 8.48, 13.742], [1.282, 4.026, 11.747], [9.575, 9.003, 14.768], [8.659, 2.132, 16.1], [5.297, 4.496, 18.117], [7.547, 0.932, 18.032], [5.781, 10.176, 13.064], [4.019, 4.988, 13.907], [0.885, 6.306, 16.261], [0.47, 4.826, 14.83], [8.697, 3.624, 14.352], [7.758, 0.844, 14.928]]}, "run_times": ["melt and quench of 2 cells with the learned potential PET-MAD, 64 runs (170 atoms): 2,707 to 6,638 s each on 4 vCPUs (AMD EPYC, Intel Xeon).", "r²SCAN relaxation, 128 runs (170 atoms): 291 to 1,567 s each on 16 vCPUs (AMD EPYC, Intel Xeon).", "HSE06 single point, 4 runs (170 atoms): 476 to 1,054 s each on 16 vCPUs (AMD EPYC, Intel Xeon)."]}